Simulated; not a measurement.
{"step": "H2* + Br* → HBr* + H*", "face": "γ-TiAl(110)", "about": "Part of a network of reactions for the thermal atomic layer deposition of TiAl on itself. The slab was cut from the crystal at rev-vdW-DF2's lattice (a = 2.808, c = 4.064 Å), and is 8.4 Å thick, with its lowest 57% of atoms held and Al outermost. Its indices are those of the usual four-atom cell, whose a is √2 times that one. In rev-vdW-DF2 it had the lowest surface energy, by only 1 to 3%, of 8 endings of 5 low-index faces that aren't polar, each in its smallest cell, at chemical potentials midway between those of the film's equilibria with its two neighbouring solids. In rev-vdW-DF2's tests of this slab with Cl, CO and an adatom, a finer k-mesh than the energies' moved an energy of adsorption by up to 0.02 eV (1.3%), a wider cell (where the site was the same) by 0.02 eV (1.4%), and more held layers by 0.09 eV (6.0%), where the percentages are of those energies' mean size. The film is taken to be this form of the crystal, though it may grow in another, or be amorphous. The clean slab has no moment in rev-vdW-DF2, but r²SCAN+rVV10 has a magnetic state that is 5 meV an atom lower, which isn't used.", "method": "Plane-wave PAW DFT in our DFT code. rev-vdW-DF2 made the structures and vibrations, from starts that learned potentials proposed, and r²SCAN+rVV10, optB88-vdW and RPBE are single points on those structures. optB88-vdW is close kin to rev-vdW-DF2, so their agreement shows little, and RPBE has no dispersion, so it binds large fragments too weakly. A star marks what is adsorbed. Each fragment is alone in its cell on a clean face, where a film that grows is crowded and rough. Energies are electronic, with no zero-point energy unless they say so. The slab is Al48Ti36, with its lowest 48 atoms held, in a cell of 1.37 nm² by 25 Å, with a dipole correction. Its k-mesh is 2×2 shifted for structures and 3×3 for energies, which are extrapolated from a Gaussian smearing of 0.2 eV. Each energy had a search for lower electronic states. rev-vdW-DF2's also tested for a magnet, and the other methods have spin only where it found one. Wavenumbers are with the slab held still, so by the reduced mass the stretch of a bond to one of its atoms is too low, by up to about half where that atom is much the lighter. Reactants and products are each at their lowest found, and apart, from runs that aren't among those timed here. For a metal complex that any cycle doses, a whole silane, H2, O2, O3 and N2O, that is only among the forms in which it lands from the gas. Atoms count as bonded within 1.22 times the sum of their covalent radii plus 0.1 Å, and hollows of different stacking aren't told apart.", "search": "The learned potential PET-MAD began 36 scans and 80 guesses with the bonds half made, and refined the lowest. DFT tried 1 of the lowest paths, and a lower one may exist. Moves between sites and conformers are taken to be faster than the step. One calculator jumped between all these structures, which is the likely cause of any warning on its trajectory's energy.", "known_errors": ["Against 15 barriers of small molecules on Ru, Rh, Ir and NiAl, derived from measurements (three are those of functionals that match molecular beams, one of them RPBE), the mean absolute error was 0.41 eV (46% of the mean size) in rev-vdW-DF2, 0.50 (55%) in r²SCAN+rVV10, 0.35 (39%) in optB88-vdW and 0.16 (18%) in RPBE. On average rev-vdW-DF2 put the 7 from the gas 0.56 eV (77%) too low, the 5 splittings on the surface 0.29 eV (31%) too low and the 3 recombinations 0.28 eV (22%) too high. In rev-vdW-DF2, 29 differences between them of over 0.2 eV (0.87 on average) were 58% off, and 86% had the right sign. So rev-vdW-DF2 missed our pass mark (0.2 eV and 25%, with differences under 50% off and 85% right in sign). RPBE met it. Trends between faces are barely tested. No measured case had a halogen, a precursor or a large ligand, or was on Mo or a silicide.", "A random 162 steps were searched again on PET-MAD alone, about three times as hard and from another seed. In rev-vdW-DF2 its top was over 0.1 eV lower (about 14% of a typical barrier) in 24, and that much higher in 11. Only 10 of the lower ones were converged saddles that lead to the products, and those were at most 0.5 eV lower.", "As a test of the program alone, VASP made r²SCAN+rVV10 single points on the same structures for 1099 steps of smaller fragments without spin. Its barriers differed from our DFT code's by a mean 0.004 eV (0.6% of their mean size), and by at most 0.03."], "outcome": "On the lowest proposed path DFT couldn't converge this step's saddle, so the barrier is only an estimate, which may be too high or too low. The top is no stationary point: DFT relaxed it with its reacting coordinates held where PET-MAD's path was highest, and with springs on any other bond within the adsorbate that was about to part. ", "reaction_energy_eV": {"rev-vdW-DF2": 0.63, "r²SCAN+rVV10": 0.6, "optB88-vdW": 0.7, "RPBE": 0.72, "range": "0.12 eV, 18% of their mean size (0.10 eV without RPBE)", "signs": "agree"}, "in_rev-vdW-DF2": {"apart": {"H2*": "no bond to the slab", "Br*": "Br to 2 Al", "HBr*": "no bond to the slab", "H*": "H to 1 Al and 2 Ti"}, "at_the_top": {"bonds_to_the_slab_Å": {"H2–Al(s)": [1.63]}, "own_bonds_Å": {"H1–Br3": 1.43}, "bader_charge_e": -0.74, "bader_charges_e": {"H1": 0.16, "H2": -0.72, "Br3": -0.18}, "work_function_eV": {"clean": 4.29, "with_it": 4.42}, "largest_move_of_a_slab_atom_Å": 0.32, "wavenumbers_cm-1": "40i 34i 33 72 188 347 410 1641 2454", "structure_Å": "H1 0.00 0.00 2.86; H2 2.16 0.00 1.95; Br3 -1.39 0.00 3.20; Al(s) 2.18 0.00 0.32"}}, "run_times": ["a search for a fragment's poses with the learned potential PET-MAD (86 atoms): 153 s on 16 vCPUs (Intel Xeon).", "a search for a step's saddles with the learned potential PET-MAD (87 atoms): 1,448 s on 16 vCPUs (AMD EPYC).", "rev-vdW-DF2 search for a saddle and its ends in our DFT code, with the learned potential PET-MAD choosing the steps (87 atoms): 11,939 s on 16 vCPUs (Intel Xeon).", "rev-vdW-DF2 relaxation of a slab in our DFT code (84 atoms): 24 s on 16 vCPUs (AMD EPYC).", "rev-vdW-DF2 single point on a slab in our DFT code, with a search for lower electronic states, 3 runs (84 to 87 atoms): 22 to 303 s each on 16 vCPUs (AMD EPYC, Intel Xeon).", "r²SCAN+rVV10 single point on a slab in our DFT code, with a search for lower electronic states, 2 runs (84 to 87 atoms): 85 to 365 s each on 16 vCPUs (AMD EPYC, Intel Xeon).", "optB88-vdW single point on a slab in our DFT code, with a search for lower electronic states, 2 runs (84 to 87 atoms): 35 to 54 s each on 16 vCPUs (AMD EPYC).", "RPBE single point on a slab in our DFT code, with a search for lower electronic states, 2 runs (84 to 87 atoms): 26 to 67 s each on 16 vCPUs (AMD EPYC, Intel Xeon).", "rev-vdW-DF2 force constants of an adsorbate by finite differences in our DFT code (87 atoms): 854 s on 16 vCPUs (Intel Xeon)."]}